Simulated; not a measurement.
{"reaction": "[Fe(H₂O)₆]³⁺ + H₂NSO₃⁻ ⇌ [Fe(H₂NSO₃)(H₂O)₅]²⁺ + H₂O", "what": "Binding of H₂NSO₃⁻, to give Fe(III) with 1 × sulfamate, at a net charge of +2", "ligand": {"name": "sulfamate", "as_a_neutral_molecule": "H₃NSO₃", "SMILES_without_its_movable_protons,_and_with_its_donors_numbered": "[O-:1]S([NH2:4])(=[O:2])=[O:3]"}, "about": "An equilibrium in water at 25 °C and infinite dilution, of the sort that decides what wet etches, cleans and polishes dissolve and keep in solution. A complex here has one central atom, and is given in its lowest form found, with whatever number of bound waters that has. Ions and ligands are crossed to fill series, so many of these species would really precipitate, polymerise or react further, or form too slowly to be seen, and none of that is considered.", "series": ["Binding of H₂NSO₃⁻, to give M(III) with 1 × sulfamate, at a net charge of +2", "Binding of L, with a charge of −1, to give Fe(III) with 1 × L, at a net charge of +2", "Binding of H₂NSO₃⁻, to give Fe(III) with n × sulfamate, at a net charge of +3 − n"], "method": {"solvent": "There are two models of the water, both inside a continuum. The fuller one gives each solute 12 explicit outer waters, beyond any that are bound to its centre. The other has no outer waters. The continuum has no hydrogen bonds, and hydrates small or highly charged ions too weakly, so without outer waters a reaction that neutralises charge is often too favourable by many powers of ten.", "structures": "The learned potential OrbMol-v2, with a cheap continuum and corrections from DFT, searched the number of bound waters, the donors, the protons' places, the shape and the conformation. The lowest forms were then relaxed in B3LYP-D4 by PySCF, in C-PCM water with SMD's radii, with def2-SVP on H to F, def2-TZVP on heavier atoms (less the main groups' f functions), and diffuse functions on N, chalcogens and halogens. They were ranked by their free energy in ωB97M-V, the main method, less 8 kJ/mol for each bound water, which is our estimate of its gain from outer waters. The lowest was given outer waters, as were any close second and any likely form with one or two more bound waters, which may last only among outer ones. The lowest of those was then taken, by that method and the potential's vibrations, or by DFT's own where those were in doubt. It's used in every method. The model with no outer waters uses the form from which that cluster was begun, which needn't be its own lowest. Except under its clusters, a species is described below as it is with no outer waters.", "outer_waters": "The learned potential searched about 250 arrangements of the outer waters on that form, and B3LYP-D4 relaxed the whole of the likeliest cluster in which the solute keeps its protons and ligands. Its vibrations are from one-sided differences of DFT's forces, less the potential's estimate of their anharmonic error. A solute X has the chemical potential of X(H₂O)₁₂, less that of (H₂O)₁₂ at a twelfth of the liquid's concentration. One minimum so stands for the liquid's many arrangements. Bound waters may come off as it relaxes, which leaves more than 12 outer ones, and those further ones are subtracted at water's own chemical potential. The solute's conformation isn't searched again among the waters, so it may keep an inner hydrogen bond that they would really open. A free ligand, or an ion with only water's ligands, usually has the mean of two or three independent searches. Any CCSD(T) value with outer waters is ωB97M-V's, plus what CCSD(T) changes in the reaction without them, in which each proton is for this counted as H₃O⁺ less H₂O. There is none if a species has another form among the waters.", "free_energies": "All methods share the terms for nuclear motion: a rigid rotor with B3LYP-D4's unscaled harmonic vibrations, from differences of its forces, with Grimme's free-rotor entropy for modes under about 100 cm⁻¹. Small imaginary wavenumbers, which waters' nearly free turns often give, count as real. The terms include the spin's multiplicity and the symmetry number, which for a complex and its clusters is that of its donors on the nearest ideal polyhedron, halved if it's chiral and its ligand isn't. A linear complex has the whole molecule's, if that is larger. Other forms, conformers and orbital degeneracy aren't counted. Solutes are at 1 mol/L, and water is the pure liquid.", "stand_ins": "So it searched again, with a closed-shell element standing in for the centre, for the forms of [Fe(H₂NSO₃)(H₂O)₅]²⁺. DFT relaxed both results with the real element, and the second was taken if it was clearly lower or a new form.", "energies": "Final energies are single points by PySCF, in the def2-TZVPD basis with density fitting, in SMD's continuum of water at 25 °C, with SMD18's radii for Br and I and at least 2 Å for each metal. Elements past Kr have def2's scalar-relativistic core potentials, and there is no other relativity, no spin–orbit coupling and no counterpoise correction. The second continuum is C-PCM, with 1.2 times the van der Waals radii (1.32 Å for H, and at least 2.4 Å for metals) and no surface tensions. The values in a vacuum are on the same structures. There most ions with two or more negative charges don't bind their last electrons, which only the basis holds in. Open shells are unrestricted. Several fillings of the centre's open shell were tried where its levels lie close.", "water": "With outer waters, a water molecule's chemical potential is the step from (H₂O)₁₂ to (H₂O)₁₃, by the means of about 16 searches of each. Without them, it's that of one molecule in the continuum, at 55.34 mol/L.", "properties": "Charges, spins and Wiberg's bond orders are of ωB97M-V's orbitals in SMD, in intrinsic atomic orbitals that are built on the free atoms' Hartree–Fock orbitals. The frontier levels are that calculation's too, where the lowest empty one is often a diffuse state, and the dipole is about the centre of mass.", "tests": "Of 464 species that were searched again with twice the starts, 13 came out over 14 kJ/mol lower with outer waters, which is 2.5 powers of ten in a constant, and 13 as much higher. The largest fall was 25 kJ/mol. Of 925 searches of outer waters on ions that had several, 1 ended over 25 kJ/mol above their middle one, or the lower of two. Such a stray is left out, but wouldn't be noticed in a complex with a ligand, which nearly always has only one. In 189 reactions with no outer waters, ωB97M-V/def2-QZVPPD was 2.9 kJ/mol from the main method on average (4.2% of their free energies' mean size). In 189 reactions with no outer waters, ωB97M-V by Psi4 was 0.9 kJ/mol from the main method on average (1.3% of their free energies' mean size).", "runs": "The runs below include those on rival forms, whose warnings needn't apply to the forms that are used."}, "results": [{"model": "with 12 outer waters", "equation": "[Fe(H₂O)₆]³⁺ + H₂NSO₃⁻ ⇌ [Fe(H₂NSO₃)(H₂O)₅]²⁺ + H₂O", "known_error": "Against 553 binding constants that were measured, or follow from measured constants, ωB97M-V's values with 12 outer waters were 2.5 powers of ten off on average (50% of their mean size), with a mean error of +1.8. The other methods' average misses were: PBE0-D3(BJ) 3.3, r²SCAN-D4 2.9, CCSD(T) 2.5 (on 131). Between like-charged cases that differ only in the ion or the ligand, the 2741 changes were off by 67% of their measured mean size, and 92% of the 1754 of a power of ten or more had the right sign. Within one oxidation state, the 2708 changes were off by 67% of their measured mean size, and 92% of the 1736 of a power of ten or more had the right sign. The check of ωB97M-V, whose marks were 2 powers of ten, 50% and 85%, was missed. For the 270 with a ligand that we class, like this one, as binding by one donor, the mean error was +0.3, with a standard deviation of 1.9. For the 51 with this case's charges, the mean error was +0.3, with a standard deviation of 2.1. For the 19 with this ion, the mean error was +2.4, with a standard deviation of 4.2. Too few have this ligand to give an error for those.", "scatter": "Independent searches of one solute's outer waters scatter by about 6 kJ/mol, which here is a standard deviation of about 1.3 in the value.", "log₁₀ K of binding": {"ωB97M-V": -0.9, "PBE0-D3(BJ)": 0.1, "r²SCAN-D4": -0.1}, "agreement": "The 3 methods differ in sign, and span 1.0. They share the structures and the model of the water, whose errors aren't in that spread."}, {"model": "with no outer waters", "equation": "[Fe(H₂O)₆]³⁺ + H₂NSO₃⁻ ⇌ [Fe(H₂NSO₃)(H₂O)₅]²⁺ + H₂O", "known_error": "Against 553 binding constants that were measured, or follow from measured constants, ωB97M-V's values with no outer waters were 9.3 powers of ten off on average (185% of their mean size), with a mean error of +9.3. The other methods' average misses were: PBE0-D3(BJ) 10.0, r²SCAN-D4 10.1, LC-ωPBE-D3(BJ) 10.4, CCSD(T) 9.1 (on 188). Between like-charged cases that differ only in the ion or the ligand, the 2741 changes were off by 121% of their measured mean size, and 93% of the 1754 of a power of ten or more had the right sign. Within one oxidation state, the 2708 changes were off by 120% of their measured mean size, and 93% of the 1736 of a power of ten or more had the right sign. The check of ωB97M-V, whose marks were 2 powers of ten, 50% and 85%, was missed. For the 270 with a ligand that we class, like this one, as binding by one donor, the mean error was +6.9, with a standard deviation of 5.1. For the 51 with this case's charges, the mean error was +10.5, with a standard deviation of 5.4. For the 19 with this ion, the mean error was +18.2, with a standard deviation of 9.7. Too few have this ligand to give an error for those.", "log₁₀ K of binding": {"ωB97M-V": 5.2, "PBE0-D3(BJ)": 6.5, "r²SCAN-D4": 7.1, "LC-ωPBE-D3(BJ)": 5.6}, "agreement": "The 4 methods agree in sign, and span 1.9, or 37% of ωB97M-V's value. They share the structures and the model of the water, whose errors aren't in that spread.", "in_another_continuum": {"ωB97M-V in C-PCM": 12.8}}], "free_energy's_parts_kJ_per_mol": {"ωB97M-V energy in a vacuum": -1269.3, "ωB97M-V SMD solvation": 1216.5, "B3LYP-D4 nuclear motion, with spin and symmetry": 23.4, "total with no outer waters": -29.4, "ωB97M-V change to the model with outer waters": 34.8, "total with 12 outer waters": 5.4}, "species": [{"species": "[Fe(H₂O)₆]³⁺", "spin": "sextet", "spins_tried": ["sextet"], "ωB97M-V_⟨S²⟩": 8.754, "coordination_number": 6, "shape": "octahedral", "bonds_to_the_centre": [{"donor": "H₂O", "B3LYP-D4_lengths_Å": [2.031, 2.032, 2.033, 2.034, 2.035, 2.036], "ωB97M-V_bond_orders": [0.27, 0.26, 0.27, 0.27, 0.27, 0.27]}], "ωB97M-V_charges_e": {"Fe": 2.03, "H₂O, on average": 0.16}, "ωB97M-V_spin_on_the_centre": 4.42, "most_positive_proton": {"on": "O", "ωB97M-V_charge_e": 0.46, "B3LYP-D4_bond_length_Å": 0.974}, "ωB97M-V_levels_eV": {"highest filled": -12.939, "lowest empty": -2.692}, "ωB97M-V_dipole_D": 3.85, "ωB97M-V_SMD_solvation_energy_kJ_per_mol": -1959.8, "B3LYP-D4_zero_point_energy_kJ_per_mol": 389.2, "symmetry_number": 24, "searched": {"relaxations by the learned potential": 264, "constitutions ranked by DFT": 7, "forms that DFT began to relax": 4}, "its_clusters_with_outer_waters": [{"hydrogen_bonds_given_to_the_outer_waters": 12, "hydrogen_bonds_taken_from_them": 2, "ωB97M-V_charge_on_them_e": 1.03, "B3LYP-D4_bonds_to_the_centre_Å": {"H₂O": [2.023, 2.024, 2.038, 2.044, 2.055, 2.057]}, "ωB97M-V_chemical_potential_less_that_with_no_outer_waters_kJ_per_mol": -102.1}, {"hydrogen_bonds_given_to_the_outer_waters": 12, "hydrogen_bonds_taken_from_them": 1, "ωB97M-V_charge_on_them_e": 1.04, "B3LYP-D4_bonds_to_the_centre_Å": {"H₂O": [2.01, 2.022, 2.025, 2.03, 2.066, 2.083]}, "ωB97M-V_chemical_potential_less_that_with_no_outer_waters_kJ_per_mol": -101.3}, {"hydrogen_bonds_given_to_the_outer_waters": 12, "hydrogen_bonds_taken_from_them": 1, "ωB97M-V_charge_on_them_e": 1.06, "B3LYP-D4_bonds_to_the_centre_Å": {"H₂O": [2.021, 2.022, 2.025, 2.046, 2.066, 2.074]}, "ωB97M-V_chemical_potential_less_that_with_no_outer_waters_kJ_per_mol": -102.6}]}, {"species": "H₂NSO₃⁻", "spin": "singlet", "most_positive_proton": {"on": "N", "ωB97M-V_charge_e": 0.327, "B3LYP-D4_bond_length_Å": 1.023}, "ωB97M-V_most_negative_donor's_charge_e": -1.08, "ωB97M-V_levels_eV": {"highest filled": -9.889, "lowest empty": 1.047}, "ωB97M-V_dipole_D": 5.49, "ωB97M-V_SMD_solvation_energy_kJ_per_mol": -295.9, "B3LYP-D4_zero_point_energy_kJ_per_mol": 103.3, "symmetry_number": 1, "searched": {"relaxations by the learned potential": 176, "constitutions ranked by DFT": 1, "forms that DFT began to relax": 1}, "its_clusters_with_outer_waters": [{"hydrogen_bonds_given_to_the_outer_waters": 2, "hydrogen_bonds_taken_from_them": 6, "ωB97M-V_charge_on_them_e": -0.24, "ωB97M-V_chemical_potential_less_that_with_no_outer_waters_kJ_per_mol": 7.6}, {"hydrogen_bonds_given_to_the_outer_waters": 2, "hydrogen_bonds_taken_from_them": 6, "ωB97M-V_charge_on_them_e": -0.25, "ωB97M-V_chemical_potential_less_that_with_no_outer_waters_kJ_per_mol": 9.0}, {"hydrogen_bonds_given_to_the_outer_waters": 2, "hydrogen_bonds_taken_from_them": 7, "ωB97M-V_charge_on_them_e": -0.27, "ωB97M-V_chemical_potential_less_that_with_no_outer_waters_kJ_per_mol": 6.2}]}, {"species": "[Fe(H₂NSO₃)(H₂O)₅]²⁺", "spin": "sextet", "spins_tried": ["sextet"], "ωB97M-V_⟨S²⟩": 8.754, "coordination_number": 6, "shape": "octahedral", "opposite_each_other": ["H₂O and H₂O", "H₂O and H₂O", "H₂O and sulfuryl O of H₂NSO₃"], "bonds_to_the_centre": [{"donor": "sulfuryl O of H₂NSO₃", "B3LYP-D4_lengths_Å": [1.964], "ωB97M-V_bond_orders": [0.35]}, {"donor": "H₂O", "B3LYP-D4_lengths_Å": [2.049, 2.051, 2.051, 2.052, 2.056], "ωB97M-V_bond_orders": [0.25, 0.26, 0.24, 0.25, 0.26]}], "ωB97M-V_charges_e": {"Fe": 1.99, "H₂NSO₃": -0.64, "H₂O, on average": 0.13}, "ωB97M-V_spin_on_the_centre": 4.39, "most_positive_proton": {"on": "O", "ωB97M-V_charge_e": 0.456, "B3LYP-D4_bond_length_Å": 0.974}, "ωB97M-V_levels_eV": {"highest filled": -11.251, "lowest empty": -2.447}, "ωB97M-V_dipole_D": 23.61, "ωB97M-V_SMD_solvation_energy_kJ_per_mol": -1008.4, "B3LYP-D4_zero_point_energy_kJ_per_mol": 436.6, "symmetry_number": 4, "searched": {"relaxations by the learned potential": 660, "constitutions ranked by DFT": 62, "forms that DFT began to relax": 23}, "other_forms": [{"form": "[Fe(H₃NSO₃)(OH)(H₂O)₄]²⁺", "spin": "sextet", "shape": "octahedral", "donors": {"sulfuryl O of H₃NSO₃": 1, "H₂O": 4, "OH": 1}, "the_ligands'_movable_protons_are_on": {"amide N": 1}, "free_energy_above_it_with_no_outer_waters_kJ_per_mol": {"ωB97M-V": 10.9, "PBE0-D3(BJ)": 10.0, "r²SCAN-D4": 2.9, "LC-ωPBE-D3(BJ)": 8.1}}, {"form": "[Fe(H₂NSO₃)(H₂O)₅]²⁺", "spin": "sextet", "shape": "octahedral", "donors": {"amide N of H₂NSO₃": 1, "H₂O": 5}, "free_energy_above_it_with_no_outer_waters_kJ_per_mol": {"ωB97M-V": 21.7, "PBE0-D3(BJ)": 20.1, "r²SCAN-D4": 22.9, "LC-ωPBE-D3(BJ)": 18.1}}], "B3LYP-D4_harmonic_wavenumbers_cm⁻¹": "17 79 87 107 128 137 153 160 162 169 174 182 192 200 217 250 262 286 311 323 350 366 376 385 406 418 429 436 459 528 540 556 582 649 667 672 688 746 780 887 912 954 1094 1146 1284 1533 1566 1567 1572 1577 1595 3176 3452 3482 3542 3711 3713 3717 3752 3758 3792 3793 3794", "B3LYP-D4_atoms_Å": "Fe 0.000 0.000 0.000; O 0.577 1.820 -0.460; S 1.917 2.529 -0.450; N 2.767 1.667 -1.589; O 2.603 2.285 0.803; O 1.737 3.898 -0.849; H 2.507 1.944 -2.542; H 3.778 1.785 -1.457; O 1.158 0.106 1.689; O 1.579 -0.776 -1.065; O -1.602 0.581 1.137; O -0.462 -1.953 0.423; O -1.258 0.021 -1.621; H 2.172 -0.038 -1.390; H -1.003 0.574 -2.381; H -1.604 0.365 2.087; H 1.597 -0.713 1.978; H -0.133 -2.668 -0.151; H -1.379 -2.173 0.664; H -2.499 0.412 0.799; H 1.841 0.816 1.664; H 1.358 -1.328 -1.836; H -1.574 -0.828 -1.976", "forms_compared_with_outer_waters": {"about": "Each is from its own search, and as DFT left it. Their free energies are by ωB97M-V and the learned potential's vibrations, and are unsure by about 10 kJ/mol. ", "forms": [{"form": "[Fe(H₂NSO₃)(H₂O)₅]²⁺", "spin": "sextet", "shape": "octahedral", "donors": {"sulfuryl O of H₂NSO₃": 1, "H₂O": 5}, "free_energy_kJ_per_mol": 0}, {"form": "[Fe(H₃NSO₃)(OH)(H₂O)₄]²⁺", "spin": "sextet", "shape": "octahedral", "donors": {"sulfuryl O of H₃NSO₃": 1, "H₂O": 4, "OH": 1}, "the_ligands'_movable_protons_are_on": {"amide N": 1}, "free_energy_kJ_per_mol": 33}]}, "its_clusters_with_outer_waters": [{"hydrogen_bonds_given_to_the_outer_waters": 10, "hydrogen_bonds_taken_from_them": 3, "ωB97M-V_charge_on_them_e": 0.76, "B3LYP-D4_bonds_to_the_centre_Å": {"sulfuryl O of H₂NSO₃": [2.02], "H₂O": [2.004, 2.027, 2.031, 2.073, 2.089]}, "ωB97M-V_chemical_potential_less_that_with_no_outer_waters_kJ_per_mol": -68.6}], "the_first_cluster's_B3LYP-D4_atoms_Å": "Fe 0.000 0.000 0.000; O 0.789 1.778 -0.542; S 2.037 2.382 -1.106; N 2.481 1.276 -2.255; O 3.127 2.414 -0.151; O 1.722 3.668 -1.702; H 1.792 1.257 -3.024; H 3.423 1.469 -2.608; O 0.749 0.226 1.870; O 1.773 -0.888 -0.659; O -1.712 0.791 0.676; O -0.623 -1.919 0.474; O -0.846 -0.203 -1.835; H 2.192 -0.330 -1.363; H -0.538 0.360 -2.608; H -1.938 0.639 1.657; H 0.421 -0.448 2.530; H -0.067 -2.607 0.032; H -1.570 -2.123 0.182; H -2.555 0.578 0.186; H 1.746 0.320 1.962; H 1.640 -1.802 -1.017; H -1.029 -1.118 -2.179; O 0.900 -3.339 -1.266; H 1.301 -4.221 -1.295; H 0.160 -3.326 -1.917; O -2.432 0.263 3.116; H -1.826 -0.476 3.343; H -3.303 -0.153 2.918; O -3.018 -2.499 -0.410; H -3.532 -2.974 0.282; H -3.466 -1.626 -0.506; O 0.684 -3.197 5.253; H 1.613 -3.423 5.083; H 0.248 -4.052 5.395; O 0.006 1.288 -3.834; H -0.226 0.993 -4.727; H -0.324 2.220 -3.750; O -4.846 -0.801 2.221; H -4.796 -1.781 2.126; H -5.671 -0.620 2.696; O -0.611 3.875 -3.307; H -1.409 3.987 -2.768; H 0.135 3.952 -2.677; O -0.450 -1.653 3.307; H -0.558 -2.165 2.484; H -0.037 -2.250 3.978; O -4.083 0.021 -0.264; H -4.537 -0.149 0.599; H -4.700 0.519 -0.819; O -4.460 -3.507 1.733; H -5.235 -4.073 1.587; H -3.932 -3.969 2.405; O -1.396 -2.731 -2.594; H -1.778 -2.921 -3.464; H -2.115 -2.864 -1.933; O 3.344 0.634 1.997; H 3.405 1.241 1.229; H 3.856 -0.149 1.741"}], "run_times": ["a search by a learned potential (OrbMol-v2, with a cheap continuum), with single points by B3LYP-D4 in C-PCM water in PySCF, 3 runs (3 to 22 atoms): 18 to 140 s each on 8 vCPUs (AMD EPYC, Intel Xeon).", "relaxation of the likeliest forms by B3LYP-D4 in C-PCM water, in PySCF (22 atoms): 554 s on 8 vCPUs (AMD EPYC).", "a search by a learned potential (OrbMol-v2, with a cheap continuum), with single points and forces by B3LYP-D4 in C-PCM water in PySCF (22 atoms): 166 s on 8 vCPUs (AMD EPYC).", "relaxation of the likeliest forms by B3LYP-D4 in C-PCM water, in PySCF, 2 runs (3 to 7 atoms): 17 to 68 s each on 4 vCPUs (AMD EPYC).", "vibrations by B3LYP-D4 in C-PCM water, in PySCF, 2 runs (3 to 7 atoms): 5 to 59 s each on 4 vCPUs (AMD EPYC).", "def2-TZVPD single points in PySCF, in four functionals in SMD water, and in ωB97M-V also in C-PCM and a vacuum, 10 runs (3 to 23 atoms): 11 to 1,631 s each on 4 vCPUs (AMD EPYC, Intel Xeon).", "vibrations by B3LYP-D4 in C-PCM water, in PySCF, 4 runs (19 to 23 atoms): 302 to 1,065 s each on 16 vCPUs (AMD EPYC, Intel Xeon).", "a search of outer waters by a learned potential (OrbMol-v2, with a cheap continuum), 8 runs (43 to 59 atoms): 357 to 1,409 s each on 32 vCPUs (AMD EPYC, Intel Xeon).", "relaxation with outer waters by B3LYP-D4 in C-PCM water, in PySCF, 6 runs (43 to 55 atoms): 400 to 1,444 s each on 16 vCPUs (AMD EPYC, Intel Xeon).", "vibrations with outer waters by B3LYP-D4 in C-PCM water, in PySCF, 17 runs (43 to 59 atoms): 1,380 to 2,462 s each on 32 vCPUs (AMD EPYC, Intel Xeon).", "def2-TZVPD single points in PySCF, in three functionals in SMD water, 6 runs (43 to 55 atoms): 456 to 1,897 s each on 16 vCPUs (AMD EPYC).", "a search by a learned potential (OrbMol-v2, with a cheap continuum), with single points and forces by B3LYP-D4 in C-PCM water in PySCF, 2 runs (26 atoms): 626 to 855 s each on 16 vCPUs (AMD EPYC, Intel Xeon).", "relaxation of the likeliest forms by B3LYP-D4 in C-PCM water, in PySCF, 3 runs (23 to 26 atoms): 1,126 to 2,498 s each on 16 vCPUs (AMD EPYC, Intel Xeon).", "a search by a learned potential (OrbMol-v2, with a cheap continuum and a closed-shell stand-in for the centre), with single points and forces by B3LYP-D4 in C-PCM water in PySCF (23 atoms): 601 s on 16 vCPUs (AMD EPYC).", "def2-TZVPD single points in PySCF, in four functionals in SMD water, and in ωB97M-V also in C-PCM and a vacuum (26 atoms): 1,283 s on 8 vCPUs (Intel Xeon).", "relaxation with outer waters by B3LYP-D4 in C-PCM water, in PySCF, 2 runs (59 atoms): 1,105 to 2,953 s each on 32 vCPUs (AMD EPYC).", "def2-TZVPD single points in PySCF, in three functionals in SMD water, 2 runs (59 atoms): 1,414 to 1,613 s each on 32 vCPUs (AMD EPYC, Intel Xeon)."]}